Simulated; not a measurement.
{"series": "The ions of Hf(NMe2)ₙ(NEtMe), in the gas", "what_changes": "the number of NMe2 ligands, n", "about": "These values are gathered from the members' own records, and the series may have further members that aren't given here. A pair of members is compared in the methods that have both. The methods disagree on it if two put it in opposite orders, each by more than any stated margin, and it's otherwise too close to tell if one is within that margin. Signs are counted likewise. A percentage is null where the mean size is within the margin. Agreement between methods doesn't show that they're right.", "quantities": [{"quantity": "the vertical ionisation energy, in eV", "methods_and_checks": ["Single points in PySCF, in a triple-zeta basis with diffuse functions (quadruple zeta for CCSD(T)), on ωB97X-D3(BJ) structures, with a shared spin–orbit shift and, unless the value is vertical, zero-point energy. A member may never have been made. The check that follows covers only the members that are marked as within it. On 24 measured vertical ionisation energies of transition metals' compounds (d⁰ and d¹⁰ halides and oxides, metallocenes and two carbonyls), ωB97M-V is off by a mean of 0.22 eV (2.3%), which passes the limit of 5% that was set beforehand, as do its trends."], "members": [{"member": "Hf(NEtMe)", "note": "In the reference determinant of CCSD(T), Hf(NEtMe)⁺ at the neutral's structure is a mixture of spins (⟨S²⟩ is 0.48, against 0.00 for a pure singlet), which makes CCSD(T) and B2GP-PLYP-D3(BJ) less sure.", "ωB97M-V": 5.97, "PBE0-D3(BJ)": 5.94, "r²SCAN-D4": 5.91, "B2GP-PLYP-D3(BJ)": 5.92, "CCSD(T)": 5.96}, {"member": "Hf(NMe2)2(NEtMe)", "ωB97M-V": 5.38, "PBE0-D3(BJ)": 5.39, "r²SCAN-D4": 5.42, "B2GP-PLYP-D3(BJ)": 5.3}, {"member": "Hf(NMe2)3(NEtMe)", "ωB97M-V": 7.52, "PBE0-D3(BJ)": 7.06, "r²SCAN-D4": 6.77, "B2GP-PLYP-D3(BJ)": 7.47}], "agreement": {"margin": 0.05, "all methods": {"on_each_member's_sign": {"agree": 3, "disagree": 0}, "on_each_pair's_order": {"agree": 3, "disagree": 0}}, "PBE0-D3(BJ) against ωB97M-V": {"on_each_member's_sign": {"agree": 3, "disagree": 0}, "on_each_pair's_order": {"agree": 3, "disagree": 0}, "mean_difference": -0.16, "mean_absolute_difference_as_percent_of_the_mean_size": 2.6, "mean_absolute_difference_in_changes_between_members_as_percent_of_their_mean_size": 22.0}, "r²SCAN-D4 against ωB97M-V": {"on_each_member's_sign": {"agree": 3, "disagree": 0}, "on_each_pair's_order": {"agree": 3, "disagree": 0}, "mean_difference": -0.257, "mean_absolute_difference_as_percent_of_the_mean_size": 4.5, "mean_absolute_difference_in_changes_between_members_as_percent_of_their_mean_size": 36.9}, "B2GP-PLYP-D3(BJ) against ωB97M-V": {"on_each_member's_sign": {"agree": 3, "disagree": 0}, "on_each_pair's_order": {"agree": 3, "disagree": 0}, "mean_difference": -0.06, "mean_absolute_difference_as_percent_of_the_mean_size": 1.0, "mean_absolute_difference_in_changes_between_members_as_percent_of_their_mean_size": 1.4}}}, {"quantity": "the adiabatic ionisation energy, in eV", "methods_and_checks": ["Single points in PySCF, in a triple-zeta basis with diffuse functions (quadruple zeta for CCSD(T)), on ωB97X-D3(BJ) structures, with a shared spin–orbit shift and, unless the value is vertical, zero-point energy. A member may never have been made. Each ion has the lowest form that any start reached. Other isomers weren't searched for, and may lie lower. The check that follows covers only the members that are marked as within it. On 23 measured adiabatic ionisation energies of transition metals' compounds (small oxides, carbonyls, Cp compounds and three monofluorides), ωB97M-V is off by a mean of 0.22 eV (2.9%), which passes the limit of 5% that was set beforehand, as do its trends."], "members": [{"member": "Hf(NEtMe)", "note": "In the reference determinant of CCSD(T), Hf(NEtMe)⁺ is a mixture of spins (⟨S²⟩ is 0.47, against 0.00 for a pure singlet), which makes CCSD(T) less sure.", "ωB97M-V": 5.82, "PBE0-D3(BJ)": 5.81, "r²SCAN-D4": 5.79, "B2GP-PLYP-D3(BJ)": 5.74, "CCSD(T)": 5.89}, {"member": "Hf(NMe2)2(NEtMe)", "ωB97M-V": 5.19, "PBE0-D3(BJ)": 5.19, "r²SCAN-D4": 5.2, "B2GP-PLYP-D3(BJ)": 5.12}, {"member": "Hf(NMe2)3(NEtMe)", "ωB97M-V": 6.92, "PBE0-D3(BJ)": 6.71, "r²SCAN-D4": 6.56, "B2GP-PLYP-D3(BJ)": 6.86}], "agreement": {"margin": 0.05, "all methods": {"on_each_member's_sign": {"agree": 3, "disagree": 0}, "on_each_pair's_order": {"agree": 3, "disagree": 0}}, "PBE0-D3(BJ) against ωB97M-V": {"on_each_member's_sign": {"agree": 3, "disagree": 0}, "on_each_pair's_order": {"agree": 3, "disagree": 0}, "mean_difference": -0.0733, "mean_absolute_difference_as_percent_of_the_mean_size": 1.2, "mean_absolute_difference_in_changes_between_members_as_percent_of_their_mean_size": 12.1}, "r²SCAN-D4 against ωB97M-V": {"on_each_member's_sign": {"agree": 3, "disagree": 0}, "on_each_pair's_order": {"agree": 3, "disagree": 0}, "mean_difference": -0.127, "mean_absolute_difference_as_percent_of_the_mean_size": 2.2, "mean_absolute_difference_in_changes_between_members_as_percent_of_their_mean_size": 21.4}, "B2GP-PLYP-D3(BJ) against ωB97M-V": {"on_each_member's_sign": {"agree": 3, "disagree": 0}, "on_each_pair's_order": {"agree": 3, "disagree": 0}, "mean_difference": -0.07, "mean_absolute_difference_as_percent_of_the_mean_size": 1.2, "mean_absolute_difference_in_changes_between_members_as_percent_of_their_mean_size": 1.2}}}, {"quantity": "the adiabatic electron affinity, in eV", "methods_and_checks": ["Single points in PySCF, in a triple-zeta basis with diffuse functions (quadruple zeta for CCSD(T)), on ωB97X-D3(BJ) structures, with a shared spin–orbit shift and, unless the value is vertical, zero-point energy. A member may never have been made. Each ion has the lowest form that any start reached. Other isomers weren't searched for, and may lie lower. The check that follows covers only the members that are marked as within it. On 36 measured adiabatic electron affinities of transition metals' compounds (mostly oxides and carbonyls, with only two halides), ωB97M-V is off by a mean of 0.20 eV (9.8%), which passes the limit of 12% that was set beforehand, as do its trends."], "members": [{"member": "Hf(NEtMe)", "note": "The lowest form found of Hf(NEtMe)⁻ doesn't hold its electron in ωB97M-V."}, {"member": "Hf(NMe2)2(NEtMe)", "note": "Hf(NMe2)2(NEtMe)⁻ holds its electron so weakly that more diffuse functions might bind it markedly more.", "ωB97M-V": 0.12, "PBE0-D3(BJ)": 0.08, "r²SCAN-D4": 0.07, "B2GP-PLYP-D3(BJ)": 0.2}, {"member": "Hf(NMe2)3(NEtMe)", "note": "In ωB97M-V the anion lies above the neutral and a free electron, so it's at best metastable.", "ωB97M-V": -0.72, "PBE0-D3(BJ)": -0.66, "r²SCAN-D4": -0.56, "B2GP-PLYP-D3(BJ)": -0.75}], "agreement": {"margin": 0.05, "all methods": {"on_each_member's_sign": {"agree": 2, "disagree": 0}, "on_each_pair's_order": {"agree": 1, "disagree": 0}}, "PBE0-D3(BJ) against ωB97M-V": {"on_each_member's_sign": {"agree": 2, "disagree": 0}, "on_each_pair's_order": {"agree": 1, "disagree": 0}, "mean_difference": 0.01, "mean_absolute_difference_as_percent_of_the_mean_size": 11.9, "mean_absolute_difference_in_changes_between_members_as_percent_of_their_mean_size": 11.9}, "r²SCAN-D4 against ωB97M-V": {"on_each_member's_sign": {"agree": 2, "disagree": 0}, "on_each_pair's_order": {"agree": 1, "disagree": 0}, "mean_difference": 0.055, "mean_absolute_difference_as_percent_of_the_mean_size": 25.0, "mean_absolute_difference_in_changes_between_members_as_percent_of_their_mean_size": 25.0}, "B2GP-PLYP-D3(BJ) against ωB97M-V": {"on_each_member's_sign": {"agree": 2, "disagree": 0}, "on_each_pair's_order": {"agree": 1, "disagree": 0}, "mean_difference": 0.025, "mean_absolute_difference_as_percent_of_the_mean_size": 13.1, "mean_absolute_difference_in_changes_between_members_as_percent_of_their_mean_size": 13.1}}}, {"quantity": "the peak of the total cross section for ionisation by electrons, in Å²", "methods_and_checks": ["The binary-encounter-Bethe (BEB) model, on PySCF's Hartree–Fock orbitals with its threshold moved to DFT's ionisation energy, or on G₀W₀'s levels from ωB97X-D3(BJ). Both have core potentials beyond Ne. On 1 measured peak cross section of a transition metal's compound, BEB on Hartree–Fock's levels is off by 0.30 Å² (2.0%), but that is too few to judge."], "members": [{"member": "Hf(NEtMe)", "BEB on Hartree–Fock's levels": 16.9, "BEB on G₀W₀'s levels": 18.8}, {"member": "Hf(NMe2)2(NEtMe)", "BEB on Hartree–Fock's levels": 30.6, "BEB on G₀W₀'s levels": 35.2}, {"member": "Hf(NMe2)3(NEtMe)", "BEB on Hartree–Fock's levels": 38.3, "BEB on G₀W₀'s levels": 43.8}], "agreement": {"BEB on G₀W₀'s levels against BEB on Hartree–Fock's levels": {"on_each_member's_sign": {"agree": 3, "disagree": 0}, "on_each_pair's_order": {"agree": 3, "disagree": 0}, "mean_difference": 4.0, "mean_absolute_difference_as_percent_of_the_mean_size": 14.0, "mean_absolute_difference_in_changes_between_members_as_percent_of_their_mean_size": 16.8}}}, {"quantity": "the mean static electronic polarisability, in Å³", "methods_and_checks": ["ωB97M-V without its VV10 term, in PySCF, with all electrons in x2c-TZVPPall and diffuse functions. The polarisability is the electronic part alone, from the dipole in small static fields. The check that follows covers only the members that are marked as within it. On 16 measured polarisabilities (of hydrides, halides, three metallocenes and OsO4), ωB97M-V is off by a mean of 0.31 Å³ (3.6%), which passes the limit of 6% that was set beforehand, as do its trends."], "members": [{"member": "Hf(NEtMe)", "ωB97M-V": 20.6}, {"member": "Hf(NMe2)2(NEtMe)", "ωB97M-V": 26.1}, {"member": "Hf(NMe2)3(NEtMe)", "ωB97M-V": 29.0}]}]}